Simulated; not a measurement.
{"formula": "ZnCr2Se4", "space_group": "Fd-3m", "property": "relaxed structure and ground state", "method": {"name": "PBE0", "program": "dft", "in_general": "The crystal is relaxed with density functional theory in a plane-wave PAW code, using PBE0, a hybrid functional with a quarter of exact exchange, with spin. DFT starts from a learned potential's guess (PET-MAD or PET-OMat) where that lies near the starting structure, and from the starting structure too where the guess goes far. A few collinear magnetic orders are tried wherever a moment survives, and the relaxation keeps the starting symmetry unless such an order lowers it. All this is at 0 K, for perfectly ordered crystals, without zero-point energy, spin–orbit coupling, a Hubbard U or long-range dispersion forces. Here r²SCAN relaxes each crystal first and searches its magnetic orders. PBE0 then relaxes it again on a coarser k-mesh, and its energy is corrected to the usual mesh by the change that r²SCAN shows between the two. In HSE06, where we tested it, that leaves an error of about 2 meV per atom in an insulator, and up to 20 in a metal. Where both functionals give a crystal no moments and a gap of over 0.15 eV, and r²SCAN shows that the coarser mesh displaces its structure, that is corrected in the same way."}, "caution": "Some of these results are doubtful; see the notes after them.", "structure": {"origin_choice": 2, "cell": {"a": 10.542}, "sites": [["Zn", "8a", 0.125, 0.125, 0.125], ["Cr", "16d", 0.5, 0.5, 0.5], ["Se", "32e", 0.26, 0.26, 0.26]], "relaxed_in": "PBE0", "starting_structure": "a calculated one from the Materials Project", "before_relaxation": {"space_group": "Fd-3m", "origin_choice": 2, "cell": {"a": 10.542}, "sites": [["Zn", "8a", 0.125, 0.125, 0.125], ["Cr", "16d", 0.5, 0.5, 0.5], ["Se", "32e", 0.2596, 0.2596, 0.2596]]}}, "values": {"volume_Å3_per_atom": 20.92, "density_g_per_cm3": 5.5, "formation_energy_eV_per_atom": -0.903, "band_gap_eV": 1.81, "least_direct_gap_eV": 2.01, "magnetic_order": "ferromagnetic", "net_spin_moment_μB_per_formula_unit": 6.0, "largest_atomic_spin_moment_μB": 2.99}, "notes_on_the_results": {"notes": ["Relaxed ZnCr₂Se₄: space group Fd-3m, 14 atoms in the primitive cell, 20.92 Å³ per atom, 5.50 g/cm³", "Neighbours: Zn has 4 Se at 2.46 Å [ZnSe₄ tetrahedron]. Cr has 6 Se at 2.53 Å [CrSe₆ octahedron, angles 85 to 95°]. Se has 1 Zn at 2.46 Å and 3 Cr at 2.53 Å. The shortest Cr–Cr distance is 3.73 Å.", "Formation energy: −0.903 eV per atom, from hcp Zn (space group P6_3/mmc), antiferromagnetic bcc Cr (space group Im-3m) and trigonal Se (space group P3_121).", "Magnetism: ferromagnetic, with a net moment of 6.00 μB per formula unit (μ₀M = 0.477 T). The moments within atomic spheres, whose radii are about 0.4 of each atom's shortest bond and so grow with it, are Cr 2.99, Se −0.11 μB. r²SCAN searched the magnetic orders from six collinear starts, and its best with opposed spins was then relaxed in PBE0 too. In PBE0 that lies 9.7 meV per Cr above parallel spins. In r²SCAN itself, the best order with opposed spins lies 9.0 meV per Cr above parallel spins.", "r²SCAN had relaxed the crystal to 20.88 Å³ per atom.", "In our tests HSE06 gave gaps of over 1 eV to several magnetic chalcogenides of V to Ni that may really be metals. So this one's gap may be false too, and its energy and structure are less sure than usual.", "Band gap (PBE0): 1.81 eV, from the top of the valence bands at Γ in the majority spin to the bottom of the conduction bands at Γ in the other. The least direct gap within one spin is 2.01 eV, at Γ. On this structure r²SCAN's gap is 0.67 eV, and its least direct gap within one spin is 0.76 eV."], "on_the_method": {"caveats": ["In our tests HSE06 gave gaps of over 1 eV to several magnetic chalcogenides of V to Ni that may really be metals. So this one's gap may be false too, and its energy and structure are less sure than usual."]}}, "run_times": {"this_calculation": ["r²SCAN single point, 11 runs: from 6 s (14 atoms, 4×4×4 k-mesh, light settings) to 36 s (28 atoms, 16 k-points, spin-polarised) on 4 vCPUs, summing to 3.5 min.", "r²SCAN single point, 3 runs (28 atoms, spin-polarised): from 11 s (32 k-points, light settings) to 66 s (64 k-points) on 16 vCPUs, summing to 93 s.", "r²SCAN relaxation, 2 runs (spin-polarised): 8 s (14 atoms, 4×4×4 k-mesh, 5 steps) and 14 s (28 atoms, 25 k-points, 4 steps) on 16 vCPUs (AMD EPYC).", "PBE0 single point, 2 runs (14 atoms, spin-polarised): 32 s (3×3×3 k-mesh) and 52 s (32 k-points) on 16 vCPUs (Intel Xeon).", "PBE0 single point (28 atoms, 16 k-points, spin-polarised): 45 s on 32 vCPUs (AMD EPYC).", "PBEsol+U single point, 12 runs (spin-polarised): from 7 s (14 atoms, 2×2×2 k-mesh) to 19 s (28 atoms, 4 k-points) on 4 vCPUs, summing to 2.3 min.", "PBEsol+U search for the lowest filling of the orbitals, 2 runs (spin-polarised, light settings): 6 s (14 atoms, 2×2×2 k-mesh) and 15 s (28 atoms, 4 k-points) on 4 vCPUs.", "PBE0 single point (14 atoms, 32 k-points, spin-polarised): 1.9 min on 16 vCPUs (Intel Xeon).", "PBE0 single point (28 atoms, 16 k-points, spin-polarised): 3.8 min on 32 vCPUs (AMD EPYC).", "PBE0 relaxation (14 atoms, 32 k-points, spin-polarised, 4 steps): 2.1 min on 16 vCPUs (AMD EPYC).", "PBE0 relaxation (28 atoms, 16 k-points, spin-polarised, 4 steps): 2.0 min on 32 vCPUs (AMD EPYC).", "r²SCAN single point with band energies (14 atoms, 5×5×5 k-mesh, bands at 33 k-points, spin-polarised): 16 s on 16 vCPUs (Intel Xeon).", "r²SCAN single point with band energies (14 atoms, 5×5×5 k-mesh, bands at 2 k-points, spin-polarised): 14 s on 4 vCPUs (Intel Xeon).", "PBE0 single point with band energies (14 atoms, 3×3×3 k-mesh, bands at 4 k-points, spin-polarised): 2.1 min on 16 vCPUs (Intel Xeon).", "Together these used 6.5 vCPU-hours."]}}